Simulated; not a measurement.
{"formula": "TiV6Fe2", "space_group": "C2/m", "property": "Bader charges", "method": {"name": "r²SCAN, with Bader's analysis of the density", "program": "our DFT code", "known_error": "In our tests on over 100 crystals, our DFT code's and VASP's mean charges of an element differed by 0.01 e in the median, and by about 0.3 e at most, in perchlorates, where our DFT code's match a calculation with all the electrons."}, "notes": ["Sites are numbered by element in the order of the structure's list, and are given only where an element's atoms differ by 0.05 e or more.", "A Bader charge is not an oxidation state: in a salt it's usually smaller, and in an alloy it also counts how the atoms share the space.", "Our own script averages the atoms' charges, and gives any maximum of the density on a bond between two like atoms of a non-metal or metalloid to those atoms.", "Electrons between the atoms, as in an electride, count as an atom's unless the density has a maximum there.", "The remaining notes are on the crystal's structure and ground state.", "r²SCAN puts the magnetic metals Cr, Fe and Co too low in energy beside many of their compounds, so one that has been made can seem unstable, most of all where that element is among its competing phases.", "r²SCAN can give a metal moments that are too large, or that the real one lacks, and can choose the wrong order."], "caution": "The crystal's structure or ground state is in some doubt; see the notes after the results.", "values": {"mean_charges_e": {"Ti": 1.08, "V": 0.23, "Fe": -1.24}, "charges_of_unlike_sites_e": {"V1": 0.24, "V2": 0.16, "V3": 0.3}, "mean_basin_volumes_Å3": {"Ti": 10.3, "V": 12.3, "Fe": 15.9}}, "structure": {"cell": {"a": 9.46, "b": 2.954, "c": 8.875, "beta": 110.55}, "sites": [["Ti", "2a", 0, 0, 0], ["V", "4i", -0.0006, 0, 0.6692], ["V", "4i", 0.324, 0, 0.1152], ["V", "4i", 0.3311, 0, 0.4416], ["Fe", "4i", 0.333, 0, 0.7727]], "relaxed_in": "r²SCAN", "starting_structure": "a calculated one from the Alexandria database"}, "ground_state": {"method": "r²SCAN", "program": "our DFT code", "energy_above_hull_meV_per_atom": 31, "magnetic_order": "antiferromagnetic", "kind_of_order_is_decided_in_this_method": false}, "notes_on_the_results": {"notes": ["The remaining notes are on the crystal's structure and ground state.", "The magnetic order is undecided, since the lowest states are too close to rank with confidence."]}, "run_times": {"this_property": ["Our DFT code, r²SCAN single point with Bader charges (18 atoms, 480 k-points, spin-polarised): 3.5 min on 16 vCPUs (AMD EPYC)."]}}